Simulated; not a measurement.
{"formula": "Rb2SrCl4", "space_group": "Pbam", "property": "effective masses", "method": {"name": "r²SCAN+rVV10 without spin–orbit coupling or phonons, as the bare bands' conductivity masses, averaged over each edge's carriers at 300 K", "program": "The DFT code and BoltzTraP2 26.3.1", "known_error": "We have no test on bands as narrow as its holes', whose masses depend strongly on the functional, and whose real carriers often hop as small polarons, while in our tests the electrons' masses of 12 semiconductors were 8% off HSE06's."}, "notes": ["A carrier's mass is the harmonic mean over directions.", "The distance to the next band is the least at one k-point, among the states within 0.1 eV of the edge.", "The remaining notes are on the crystal's structure and ground state.", "The gap of a halide in r²SCAN+rVV10 is typically 25 to 35% too narrow, by our tests."], "values": {"electron_mass_mₑ": 0.5, "electron_masses_by_direction_mₑ": {"along c": 0.46, "along a": 0.51, "along b": 0.54}, "electron_density_of_states_mass_mₑ": 0.49, "effective_density_of_conduction_states_at_300_K_per_cm3": 8.6e+18, "conduction_bottom_at": "Γ", "distance_to_the_next_conduction_band_eV": 0.59, "hole_mass_mₑ": 4.2, "hole_masses_by_direction_mₑ": {"along b": 3.1, "along c": 4.0, "along a": 7.0}, "hole_density_of_states_mass_mₑ": 4.0, "effective_density_of_valence_states_at_300_K_per_cm3": 2e+20, "valence_top_at": "Γ", "distance_to_the_next_valence_band_eV": 0.0}, "structure": {"cell": {"a": 8.042, "b": 12.842, "c": 4.523}, "sites": [["Rb", "4g", 0.0758, 0.3193, 0], ["Sr", "2b", 0, 0, 0.5], ["Cl", "4g", 0.2191, 0.051, 0], ["Cl", "4h", 0.1411, 0.7973, 0.5]], "relaxed_in": "r²SCAN+rVV10", "starting_structure": "a calculated one from the Alexandria database"}, "ground_state": {"method": "r²SCAN+rVV10", "program": "dft", "energy_above_hull_meV_per_atom": 19, "magnetic_order": "none"}, "run_times": {"this_property": ["r²SCAN+rVV10 single point with band energies, 6 runs (14 atoms, 24 k-points): from 7 s (bands at 33 k-points) to 26 s (bands at 320 k-points) on 16 vCPUs, summing to 83 s.", "BoltzTraP2, band interpolation and Boltzmann transport (14 atoms, 13 bands, 397 irreducible k-points): 10 s on 4 vCPUs (AMD EPYC).", "Together these used 23 vCPU-minutes."]}}